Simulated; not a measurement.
{"formula": "MoO3", "space_group": "P2_1/c", "property": "Seebeck coefficient against doping and temperature", "of": {"carriers": "holes"}, "method": {"name": "Boltzmann equation at a constant relaxation time, on r²SCAN's bands with spin–orbit coupling", "program": "The DFT code and BoltzTraP2 26.3.1"}, "notes": ["BoltzTraP2 interpolated the bands from 244 k-points that symmetry leaves distinct, and misses further points near the edges by about 1 meV.", "Each mass is that of one parabolic band with as many holes and the same conductivity or Seebeck coefficient.", "While one sign of carrier conducts, the coefficient depends on how the relaxation time changes with energy, and not on its length. The second set of values has scattering in proportion to the density of states, which in doped crystals missed measurements by more, nearly always falling short, and sometimes had the wrong sign.", "Doping only moves the Fermi level in the static crystal's bands, which is crude at 10²¹ per cm³. Phonon drag and polarons are left out, and whether the crystal can be so doped or so heated isn't calculated.", "The remaining notes are on the crystal's structure and ground state.", "The gap in r²SCAN is typically 20 to 30% too narrow, by our tests."], "caution": "Some of these results are doubtful; see the notes after them.", "structure": {"cell": {"a": 7.192, "b": 7.62, "c": 10.526, "beta": 131.97}, "sites": [["Mo", "4e", 0.0389, 0.0436, 0.2871], ["Mo", "4e", 0.4589, 0.5349, 0.7083], ["O", "4e", 0.0221, 0.239, 0.7294], ["O", "4e", 0.2073, 0.0139, 0.9976], ["O", "4e", 0.2136, 0.0538, 0.5039], ["O", "4e", 0.284, 0.5351, 0.2835], ["O", "4e", 0.2864, 0.5357, 0.7883], ["O", "4e", 0.4894, 0.739, 0.2071]], "relaxed_in": "r²SCAN", "starting_structure": "a calculated one from the Materials Project"}, "values": {"net_doping_per_cm3": [1e+18, 1e+19, 1e+20, 1e+21], "seebeck_coefficient_microvolt_per_K": {"300 K": [722, 523, 325, 127], "600 K": [780, 582, 383, 186], "900 K": [819, 621, 422, 226]}, "seebeck_coefficient_with_scattering_by_density_of_states_microvolt_per_K": {"300 K": [717, 519, 322, 126], "600 K": [762, 563, 364, 161], "900 K": [787, 589, 390, 189]}, "seebeck_coefficient_by_axis_microvolt_per_K": {"best conducting": {"300 K": [716, 518, 320, 121], "600 K": [768, 569, 371, 171], "900 K": [800, 602, 403, 205]}, "second": {"300 K": [735, 536, 338, 140], "600 K": [787, 589, 390, 189], "900 K": [816, 618, 419, 220]}, "third": {"300 K": [786, 592, 404, 321], "600 K": [1038, 840, 640, 424], "900 K": [1001, 803, 603, 391]}}, "conductivity_over_relaxation_time_1e18_per_ohm_m_s": {"300 K": [0.011, 0.11, 1.1, 11], "600 K": [0.01, 0.1, 1.0, 10], "900 K": [0.0094, 0.094, 0.94, 9.1]}, "conductivity_over_relaxation_time_by_axis_1e18_per_ohm_m_s": {"best conducting": {"300 K": [0.024, 0.24, 2.4, 23], "600 K": [0.021, 0.21, 2.1, 20], "900 K": [0.018, 0.18, 1.8, 17]}, "second": {"300 K": [0.0081, 0.081, 0.82, 8.8], "600 K": [0.0086, 0.087, 0.87, 8.8], "900 K": [0.008, 0.08, 0.79, 7.8]}, "third": {"300 K": [0.00014, 0.0014, 0.014, 0.15], "600 K": [0.00078, 0.0079, 0.081, 1.1], "900 K": [0.002, 0.02, 0.21, 2.5]}}, "fermi_level_below_the_valence_band_top_eV": {"300 K": [-0.16, -0.1, -0.04, 0.04], "600 K": [-0.36, -0.24, -0.12, 0.02], "900 K": [-0.58, -0.4, -0.22, -0.03]}, "conductivity_mass_in_electron_masses": {"300 K": [2.7, 2.7, 2.7, 2.6], "600 K": [2.7, 2.7, 2.7, 2.8], "900 K": [3.0, 3.0, 3.0, 3.1]}, "seebeck_mass_in_electron_masses": {"300 K": [5.8, 5.8, 5.8, 4.9], "600 K": [4.6, 4.6, 4.6, 4.2], "900 K": [4.1, 4.2, 4.1, 4.0]}, "highest_power_factor_over_relaxation_time_1e10_W_per_m_K2_s": {"300 K": 19, "600 K": 35, "900 K": 46}, "doping_at_that_power_factor_per_cm3": {"300 K": 6e+20, "600 K": 1e+21, "900 K": 1e+21}, "seebeck_coefficient_at_that_power_factor_microvolt_per_K": {"300 K": 169, "600 K": 186, "900 K": 226}, "gap_of_these_bands_eV": 1.94}, "ground_state": {"method": "r²SCAN", "program": "dft", "energy_above_hull_meV_per_atom": 0, "magnetic_order": "none"}, "notes_on_the_results": {"notes": ["The bands have a gap of 1.94 eV, against a gap of 1.95 eV without spin–orbit coupling.", "Within 0.3 eV of their top, the valence bands have maxima at Γ (one valley), at the zone-boundary point k = (0, 0, 0.5) (one valley, 0.01 eV lower), at Γ (one valley, 0.19 eV lower) and at Γ (one valley, 0.21 eV lower). Here k is in the reciprocal axes of the conventional cell. Valleys with a barrier of under 15 meV between them count as one.", "The values without an axis are for grains of all orientations side by side. In so low a symmetry the axes are the conductivity's principal ones, which are found anew at each doping and temperature. It can conduct under 5% as well along the third as it does at best, so the coefficient there is of little use.", "The highest power factor is sought among the dopings of 10¹⁷ to 10²¹ per cm³ that give the coefficient the carriers' own sign, and leave the Fermi level within 0.5 eV of the gap. At 600 and 900 K it is still rising at one of those limits."], "on_the_method": {"known_error": "In our only tests with gaps over 1 eV in r²SCAN, on three oxides and TiCoSb, whose gaps reach 2.2 eV, it fell short of all 14 measured coefficients, typically by a third."}}, "run_times": {"this_property": ["r²SCAN+SOC single point with band energies, 3 runs (32 atoms, 24 k-points): from 34 s (bands at 33 k-points) to 1.9 min (bands at 136 k-points) on 16 vCPUs (AMD EPYC), summing to 3.8 min.", "BoltzTraP2, band interpolation and Boltzmann transport (32 atoms, 30 bands, 244 irreducible k-points): 6 s on 4 vCPUs (AMD EPYC).", "BoltzTraP2, band interpolation and search for valleys (32 atoms, 30 bands, 244 irreducible k-points): 3 s on 4 vCPUs (AMD EPYC).", "Together these used 61 vCPU-minutes."]}}